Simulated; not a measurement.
{"formula": "La6BO6N3", "space_group": "Cmcm", "property": "refractive index and optical absorption", "method": {"name": "r²SCAN by independent particles, moved to HSE06's gap, without excitons, local fields, phonons or spin–orbit coupling", "program": "dft", "known_error": "In our tests on 54 crystals with direct gaps over 1.2 eV, it missed the refractive index measured below the gap by 3% on average, while Abbe numbers were about a quarter too high, and absorption near the edge was often only half the measured."}, "notes": ["r²SCAN misplaces the f levels of La, so the transitions from or to them are unreliable.", "The onsets share the error of HSE06's gap. In our tests on 150 semiconductors to which it gave 1 to 4 eV, HSE06 missed the measured gap by 0.3 eV on average, and was up to about 1 eV too narrow in ionic ones.", "Coordinates of k are in the reciprocal axes of the conventional cell.", "The remaining notes are on the crystal's structure and ground state.", "The gap in r²SCAN is typically 20 to 30% too narrow, by our tests."], "caution": "Some of these results are doubtful; see the notes after them.", "values": {"refractive_index_at_long_wavelengths": 2.21, "electronic_permittivity": 4.89, "refractive_index_at_589_nm": 2.29, "refractive_index_at_589_nm_by_polarisation": {"along a": 2.26, "along b": 2.31, "along c": 2.29}, "birefringence_at_long_wavelengths": 0.037, "birefringence_at_589_nm": 0.05, "abbe_number": null, "onset_of_direct_absorption_at_1_per_μm_eV": 3.13, "onset_above_band_gap_eV": 1.11, "onset_of_direct_absorption_at_10_per_μm_eV": 4.24, "direct_absorption_at_589_nm_per_μm": 0.0068, "efficiency_of_an_ideal_solar_cell_0.5_μm_thick_by_direct_absorption_percent": 2.6}, "structure": {"cell": {"a": 3.671, "b": 25.01, "c": 10.969}, "sites": [["La", "4c", 0, 0.0479, 0.25], ["La", "4c", 0, 0.8009, 0.25], ["La", "8f", 0, 0.1872, 0.0689], ["La", "8f", 0, 0.4322, 0.0659], ["B", "4c", 0, 0.6406, 0.25], ["O", "4a", 0, 0, 0], ["O", "4c", 0, 0.4873, 0.25], ["O", "8f", 0, 0.1235, 0.6069], ["O", "8f", 0, 0.2827, 0.0916], ["N", "4c", 0, 0.6993, 0.25], ["N", "8f", 0, 0.389, 0.6341]], "relaxed_in": "r²SCAN", "starting_structure": "a measured one from the Crystallography Open Database"}, "ground_state": {"method": "r²SCAN", "program": "dft", "energy_above_hull_meV_per_atom": 0, "magnetic_order": "none"}, "notes_on_the_results": {"notes": ["Every transition is moved up by 0.65 eV, which makes the least direct gap 2.03 eV, as in HSE06. That is also its band gap, to within 0.02 eV.", "The transition across r²SCAN's least direct gap, at the zone-boundary point k = (0, 1, 0), is forbidden or nearly so: its Kane energy 2|p|²/m is under 0.01 eV. No transition at that point up to 3.0 eV higher has a mean Kane energy of 1 eV.", "Direct absorption that is under 1 per μm, but can still matter in a thick piece, begins at the least direct gap of 2.03 eV.", "Some polarisation reaches 1 per μm at 2.97 eV, and at 3.51 eV all of them do, a spread of 0.54 eV. By axis, it is first reached at 3.51 eV along a, 3.28 eV along b and 2.97 eV along c. In between, the strongest absorption falls back to 1.9 per μm, at 3.33 eV.", "Up to 9 eV, the mean ε₂, smoothed, has a peak of 6.5 at 7.4 eV.", "Light of 589 nm lies above the direct gap, so the index there is the real part of a complex one, which we haven't tested and which can change fast with the wavelength. The mean index rises by 0.0619 from 656 to 486 nm, for an Abbe number of 20.8, which doesn't count, since the crystal absorbs at or near those wavelengths.", "Sunlight (AM1.5G) offers 14.2 mA/cm² above the band gap of 2.02 eV, of which a film 500 nm thick on a mirror, with no reflection at its front, absorbs 1.7. With only the radiative loss of a perfect absorber with that gap, a film's efficiency would be 2.6%."]}, "run_times": {"this_property": ["HSE06 single point with band energies (32 atoms, 60 k-points, bands at 2 k-points): 51 s on 32 vCPUs (AMD EPYC).", "r²SCAN single point with independent-particle optics (32 atoms, 40 k-points, 248 empty bands): 18 min on 16 vCPUs (AMD EPYC).", "r²SCAN single point with independent-particle optics (32 atoms, 40 k-points, 1 k-point for the optics, 186 empty bands): 59 s on 4 vCPUs (AMD EPYC).", "Together these used 5.2 vCPU-hours."]}}